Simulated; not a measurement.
{"formula": "KRhNp2S4", "space_group": "Cmcm", "property": "electric field gradients and quadrupole couplings", "method": {"name": "r²SCAN", "program": "dft", "known_error": "In our tests on 74 crystals, none a known magnet or with a U, 83 quadrupole couplings lay typically 10% from the measured ones, but small ones can be far off, and in four salts with nearly degenerate d orbitals Fe's Mössbauer splittings were mostly 1.6 to 3 times too large."}, "notes": ["The gradients are for atoms at rest. Vzz is the tensor's principal value of largest size. A coupling is the size of eQVzz/h, for the isotope's tabulated quadrupole moment Q (Stone, IAEA, INDC(NDS)-0833, 2021). A site's number counts its element's sites in the structure's order.", "Spin–orbit coupling is left out, which can move the gradients at and beside Np. In our tests it moved some heavy elements' by next to nothing, and Bi's in Bi₂Se₃ by over half.", "The gradients are those of the magnetic state, whose order, uneven filling of the orbitals or slight distortion can give a site a gradient or an asymmetry that the structure's symmetry forbids. Where it makes a site's atoms differ, the largest is given. An NQR line leaves out the hyperfine field of that order, which would split it.", "The remaining notes are on the crystal's structure and ground state.", "A partly filled 5f shell has several states in r²SCAN, and a calculation can end in one that is up to 0.1 eV per atom above the lowest, with another gap and another ranking of the magnetic orders. In our tests, r²SCAN's volumes for metals with moments on uranium, plutonium or americium ran from 6% too small to 15% too large.", "The ground state's moments on neptunium are the spins alone, without the orbital moments that spin–orbit coupling brings. The real moments on neptunium, and their order, may be quite different, and in many such metals they vanish.", "DFT can miss strong correlation in the 5f bands of neptunium, so the real states at the Fermi level may be quite different.", "r²SCAN can give a metal moments that are too large, or that the real one lacks, and can choose the wrong order."], "caution": "Some of these results are doubtful; see the notes after them.", "structure": {"cell": {"a": 3.886, "b": 14.009, "c": 13.775}, "sites": [["K", "4c", 0, 0.1064, 0.25], ["Rh", "4c", 0, 0.8387, 0.25], ["Np", "8f", 0, 0.3659, 0.0631], ["S", "4a", 0, 0, 0], ["S", "4c", 0, 0.4304, 0.25], ["S", "8f", 0, 0.2673, 0.6103]], "relaxed_in": "r²SCAN", "starting_structure": "a calculated one from the Alexandria database"}, "values": {"sites": {"K": {"Vzz_1e21_V_per_m2": -0.8, "asymmetry": 0.22, "Vzz_axis": "along b", "isotope": "39K", "quadrupole_coupling_size_MHz": 1.17, "highest_NQR_line_MHz": 0.589}, "Rh": {"Vzz_1e21_V_per_m2": -6.7, "asymmetry": 0.63}, "Np": {"Vzz_1e21_V_per_m2": null}, "S1": {"Vzz_1e21_V_per_m2": -1.26, "asymmetry": 0.1, "isotope": "33S", "quadrupole_coupling_size_MHz": 2.11, "highest_NQR_line_MHz": 1.06}, "S2": {"Vzz_1e21_V_per_m2": 7.37, "asymmetry": 0.28, "isotope": "33S", "quadrupole_coupling_size_MHz": 12.4, "highest_NQR_line_MHz": 6.27}, "S3": {"Vzz_1e21_V_per_m2": 4.83, "asymmetry": 0.05, "isotope": "33S", "quadrupole_coupling_size_MHz": 8.11, "highest_NQR_line_MHz": 4.06}}}, "ground_state": {"method": "r²SCAN", "program": "dft", "energy_above_hull_meV_per_atom": 73, "magnetic_order": "antiferromagnetic", "kind_of_order_is_decided_in_this_method": false}, "notes_on_the_results": {"notes": ["In 10²¹ V/m², Vzz comes out as −2.76 (asymmetry 0.36) at Np. That isn't given as a value, since the f shell may be partly filled, and this calculation can't be relied on for which of its orbitals are filled.", "At Rh, S1, S2 and S3, a coarser mesh of k-points may change the gradient by up to a quarter, or by 0.04 × 10²¹ V/m² where it is small.", "The remaining notes are on the crystal's structure and ground state.", "The magnetic order is undecided, since the lowest states are too close to rank with confidence."]}, "run_times": {"this_property": ["r²SCAN single point with electric field gradients, 2 runs (32 atoms, spin-polarised): 18 min (99 k-points) and 34 min (132 k-points) on 16 vCPUs (Intel Xeon)."]}}